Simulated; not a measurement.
{"formula": "Ag6In5Ga", "space_group": "Immm", "property": "orbital make-up of the electronic states", "method": {"name": "r²SCAN, with Löwdin's projections of the states", "program": "our DFT code", "known_error": "In our tests on 61 crystals, our DFT code and VASP agreed within 0.05 eV on a centre and 1 point on a share nine times in ten, but another choice of orbitals often changes a share by 10 to 60% of itself, and typically moves a centre by 0.1 eV, or by 0.3 for an early metal's d and 0.7 for a metal's p."}, "notes": ["Our DFT code projects the states on free atoms' orbitals, made orthogonal by Löwdin's method, and our own script averages over energy, so counts and shares are approximate.", "A shell's centre is the mean energy of the middle 80% of its filled states, over all its element's atoms, and its marks are the means around their 10% and 90% points. Its count includes its share of the bonds, so a formally empty shell has one too.", "Energies are from the Fermi level, and states are counted down to −12 eV, or −17 for In 5s, In 5p, Ga 4s and Ga 4p. A shell may have gaps between its marks, so its centre is a mean and needn't be a level. Weight in a distant band can pull a mark far out, and the centre too.", "Densities of states are of both spins, and are converged to about 5%, except beside narrow peaks and in dips. Those at the Fermi level are averaged over about 0.1 eV, so beside a steep edge they take in its tail.", "The rest of the states lies in shells that aren't named, such as most elements' outer s, or in no orbital, as between the atoms. Most metals' empty p shells aren't projected on, so their neighbours' counts and shares take in part of that weight.", "These states are calculated without spin–orbit coupling, which would split In 5p."], "structure": {"cell": {"a": 4.298, "b": 8.619, "c": 12.885}, "sites": [["Ag", "4g", 0, 0.2468, 0], ["Ag", "8l", 0, 0.25, 0.3353], ["In", "2b", 0, 0.5, 0.5], ["In", "4i", 0, 0, 0.1714], ["In", "4j", 0.5, 0, 0.3431], ["Ga", "2c", 0.5, 0.5, 0]], "relaxed_in": "r²SCAN", "starting_structure": "a calculated one from the Alexandria database"}, "values": {"filled_shells": {"Ag 4d": {"electrons_per_atom": 9.8, "centre_eV": -5.18, "lower_mark_eV": -6.1, "upper_mark_eV": -4.2}, "In 5s": {"electrons_per_atom": 1.2, "centre_eV": -5.65, "lower_mark_eV": -8.9, "upper_mark_eV": -1.0}, "In 5p": {"electrons_per_atom": 2.3, "centre_eV": -3.66, "lower_mark_eV": -7.7, "upper_mark_eV": -0.6}, "Ga 4s": {"electrons_per_atom": 1.4, "centre_eV": -5.72, "lower_mark_eV": -9.1, "upper_mark_eV": -1.0}, "Ga 4p": {"electrons_per_atom": 2.3, "centre_eV": -3.53, "lower_mark_eV": -7.5, "upper_mark_eV": -0.6}}, "states_at_the_fermi_level_per_eV_per_atom": 0.29, "mean_states_per_eV_per_atom_in_ranges_from_the_fermi_level": {"−1.5 to 0 eV": 0.33, "−0.3 to 0 eV": 0.31, "0 to 0.3 eV": 0.31, "0 to 1.5 eV": 0.32}, "shares_at_the_fermi_level_percent": {"In 5p": 45, "In 5s": 17, "Ga 4p": 9, "Ag 4d": 9, "Ga 4s": 3, "the rest": 17}, "states_at_the_fermi_level_per_eV_per_atom_of_its_element": {"Ag 4d": 0.051, "In 5s": 0.12, "In 5p": 0.31, "Ga 4s": 0.11, "Ga 4p": 0.32}}, "ground_state": {"method": "r²SCAN", "program": "our DFT code", "energy_above_hull_meV_per_atom": 81, "magnetic_order": "none"}, "notes_on_the_results": {"notes": ["Within 1.5 eV of the Fermi level the density of states, per eV and atom and averaged over about 0.1 eV, is highest (0.35) at −0.70 eV. Within 1.5 eV of the Fermi level it is lowest (0.29) at the Fermi level."]}, "run_times": {"this_property": ["Our DFT code, r²SCAN single point with density of states (12 atoms, 9×9×9 k-mesh, 17×17×17 k-mesh for the density of states): 58 s on 16 vCPUs (AMD EPYC)."]}}